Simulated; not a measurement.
{"material": "amorphous Hf₆₈Si₃₂ oxide", "nominal_atomic_percent": {"Hf": 22.67, "O": 66.67, "Si": 10.67}, "how_its_cells_were_made": "The learned potential PET-MAD-S 1.6 cooled 6 melts of about 102 atoms (starting temperature 4300 to 4400 K) at 94 to 98 K/ps, with its pressure corrected to DFT's, to 45% of their starting temperature, and then to 300 K in a few ps. VASP, in r²SCAN+rVV10 without spin, then relaxed each glass's atoms and volume at 0 K. Springs kept the hot anions from pairing. So fast a quench leaves more disorder than a real glass has, and the composition may really crystallise or unmix.", "cell": "Number 6 of 6. One cell's values scatter about the glass's.", "atoms_in_the_cell": {"Hf": 23, "O": 68, "Si": 11}, "structure": {"method": "A learned potential's quench, last relaxed in r²SCAN+rVV10 by our DFT code.", "cubic_cell_side_angstrom": 10.879, "positions_angstrom": {"Hf": [[9.26, 8.48, 8.84], [4.26, 9.44, 1.4], [2.95, 10.78, 5.88], [0.16, 2.63, 6.86], [1.74, 9.47, 9.35], [0.16, 0.11, 4.66], [6.79, 0.04, 9.23], [3.21, 1.53, 2.51], [6.15, 0.75, 4.23], [7.37, 3.49, 5.46], [2.06, 5.17, 5.71], [0.47, 8.01, 6.08], [8.1, 3.14, 9.77], [5.82, 8.18, 4.81], [3.28, 1.33, 9.69], [2.43, 4.16, 0.89], [8.84, 1.31, 1.6], [5.62, 5.29, 7.68], [2.04, 5.82, 8.69], [4.32, 8.36, 7.73], [9.13, 8.47, 3.17], [9.22, 5.56, 7.2], [6.52, 6.51, 2.25]], "O": [[0.83, 5.39, 10.49], [4.73, 0.24, 2.86], [7.54, 1.3, 3.04], [5.22, 6.74, 9.1], [0.8, 3.57, 4.89], [5.6, 5.47, 3.73], [1.98, 6.92, 6.83], [1.59, 6.7, 4.41], [2.47, 10.67, 1.67], [6.04, 10.08, 0.51], [8.2, 3.92, 3.76], [3.41, 5.31, 10.33], [5.6, 3.34, 6.86], [3.57, 4.32, 4.89], [10.62, 7.31, 2.66], [8.3, 5.75, 1.89], [9.26, 4.81, 9.41], [4.23, 9.16, 5.72], [1.64, 2.93, 10.24], [6.63, 4.19, 9.16], [7.36, 1.44, 5.83], [5.66, 9.49, 8.48], [8.14, 9.57, 10.15], [1.49, 9.5, 5.22], [0.14, 9.04, 7.93], [10.52, 1.42, 0.43], [2.69, 7.72, 9.07], [5.68, 2.89, 4.23], [9.23, 3.56, 6.5], [10.81, 6.49, 8.43], [7.53, 8.01, 1.37], [3.63, 2.13, 0.55], [5.22, 1.33, 8.72], [8.57, 3.34, 1.09], [7.59, 7.45, 3.97], [6.78, 9.86, 4.78], [0.74, 9.31, 0.2], [1.31, 0.65, 9.35], [7.3, 5.21, 6.46], [1.55, 2.83, 2.3], [4.68, 1.04, 6.0], [7.65, 1.32, 10.78], [3.19, 2.29, 7.82], [10.45, 4.32, 2.62], [8.56, 10.12, 1.81], [2.21, 0.84, 4.09], [4.17, 7.77, 0.41], [5.42, 7.06, 6.53], [10.31, 2.4, 8.82], [3.56, 5.15, 7.53], [8.15, 10.24, 7.7], [9.78, 0.91, 6.24], [5.16, 8.21, 2.88], [10.33, 1.76, 3.45], [3.46, 10.28, 10.3], [7.86, 1.7, 8.25], [3.97, 3.64, 2.42], [1.03, 4.39, 7.36], [8.27, 7.22, 7.85], [9.86, 9.22, 4.9], [1.99, 5.7, 2.04], [5.65, 5.67, 0.71], [2.08, 8.33, 2.29], [10.19, 6.42, 5.77], [9.62, 7.31, 10.46], [0.06, 10.1, 2.73], [1.26, 1.06, 6.3], [2.92, 10.02, 7.74]], "Si": [[4.71, 4.12, 3.77], [0.42, 1.87, 10.0], [1.33, 6.94, 2.82], [8.85, 4.36, 2.36], [0.35, 3.12, 3.38], [7.51, 9.45, 0.76], [4.64, 6.4, 10.59], [10.3, 5.96, 9.94], [8.35, 0.79, 6.96], [1.21, 9.63, 1.71], [4.7, 2.07, 7.29]]}}, "density": {"method": "The volume that VASP's r²SCAN+rVV10 gave after the learned potential's quench.", "known_error": "It was 4% from the measured density (root mean square) in 45 oxide glasses and dense films.", "g_per_cm3": 7.1}, "thermal_conductivity": {"method": "Calculated by the harmonic theory of Allen and Feldman, in r²SCAN+rVV10 without spin, by our plane-wave PAW DFT code. That relaxed the cell's atoms again at its volume, to 0.003 eV/Å, and found its force constants by perturbation theory, at 500 eV and Γ. They were interpolated to 4×4×4 wavevectors, with the long-ranged forces of the Born charges. A mode's diffusivity sums its couplings to the others by the heat flux, and we gave that sum's delta function a Gaussian's standard deviation of 1.2 meV, which is four spacings of the lower half of the modes. The modes have Bose–Einstein statistics, and the structure is frozen at every temperature. Anharmonicity, the long free paths of sound waves, any electrons' heat and a film's interfaces are left out.", "known_error": "It usually reads low, and it failed its check on films. For about 55 bulk oxide glasses at room temperature, it gave a median 0.8 of the measured value, and 0.65 to 1.1 for eight in ten. About a quarter of those were measured as diffusivities, which we multiplied by our own heat capacities. For 19 oxide and nitride films the median was 0.8 too, but that range was 0.5 to 1.6, and it predicted the changes between one laboratory's films no better than assuming none. In–Zn and In–Ga–Zn oxides read 0.45 to 0.75, and no oxide of Hf or Zr could be checked. Other temperatures are nearly unchecked, and the cold values can be much lower still, as Si₃N₄'s was at 100 K.", "at_300_k_w_per_m_k": 0.703, "along_x_y_and_z_at_300_k_w_per_m_k": [0.652, 0.735, 0.722], "by_temperature_w_per_m_k": {"100 K": 0.364, "150 K": 0.491, "200 K": 0.584, "250 K": 0.652, "300 K": 0.703, "400 K": 0.77, "500 K": 0.81, "600 K": 0.835}}, "dielectric_response": {"method": "Perturbation theory in r²SCAN+rVV10 by our DFT code, on a shifted 2×2×2 mesh, with the ions' part from the harmonic modes at Γ. One soft mode can dominate that part in a cell.", "known_error": "These weren't themselves checked against measurements. In 356 oxide cells both constants were a median 2% above those of a method in VASP, whose static constant erred by about 25% against measured oxides. That one was 1.6 to 1.8 times too high for five of nine films with much La or Zr, and only 0.4 to 0.6 of the four highest measured constants, those of Nb₂O₅, SrTa₂O₆, LaLuO₃ and a bismuth borate.", "electronic_dielectric_constant": 3.67, "static_dielectric_constant": 15.7, "mean_born_charges_e": {"Hf": 4.92, "O": -2.24, "Si": 3.54}}, "run_times": ["r²SCAN+rVV10 relaxation, perturbation theory with a field and Allen–Feldman sums in our DFT code (102 atoms): 835 s on 16 vCPUs (AMD EPYC)."]}